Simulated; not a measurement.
{"formula": "Al2Te5", "space_group": "I4/m", "property": "refractive index and optical absorption", "method": {"name": "r²SCAN+rVV10 by independent particles, moved to HSE06's gap, without excitons, local fields, phonons or spin–orbit coupling", "program": "dft", "known_error": "In our tests on 54 crystals with direct gaps over 1.2 eV, it missed the refractive index measured below the gap by 3% on average, while Abbe numbers were about a quarter too high, and absorption near the edge was often only half the measured."}, "notes": ["Local fields, which are strong in a molecule or a molecular ion, would lower the index most along its bonds, and can halve the birefringence. If p, d or f levels of Te form a band edge, spin–orbit coupling mixes them, which can shrink the spread between polarisations.", "The onsets share the error of HSE06's gap. In our tests on 150 semiconductors to which it gave 1 to 4 eV, HSE06 missed the measured gap by 0.3 eV on average, and was up to about 1 eV too narrow in ionic ones.", "Coordinates of k are in the reciprocal axes of the conventional cell.", "The remaining notes are on the crystal's structure and ground state.", "The gap in r²SCAN+rVV10 is typically 20 to 30% too narrow, by our tests.", "With spin–orbit coupling a gap in r²SCAN+rVV10 is usually too narrow, so it needn't be nearer the real one than the gap without."], "caution": "Some of these results are doubtful; see the notes after them.", "structure": {"cell": {"a": 8.051, "c": 6.874}, "sites": [["Al", "4d", 0, 0.5, 0.25], ["Te", "2a", 0, 0, 0], ["Te", "8h", 0.1827, 0.3299, 0]], "relaxed_in": "r²SCAN+rVV10", "starting_structure": "a calculated one from the Alexandria database"}, "values": {"refractive_index_at_long_wavelengths": 3.37, "electronic_permittivity": 11.6, "refractive_index_at_589_nm": 4.8, "refractive_index_at_589_nm_by_polarisation": {"across c": 5.63, "along c": 3.13}, "birefringence_at_long_wavelengths": 0.877, "birefringence_at_589_nm": 2.504, "abbe_number": null, "onset_of_direct_absorption_at_1_per_μm_eV": 2.01, "onset_above_band_gap_eV": 0.23, "onset_of_direct_absorption_at_10_per_μm_eV": 2.19, "direct_absorption_at_589_nm_per_μm": 6.1, "efficiency_of_an_ideal_solar_cell_0.5_μm_thick_by_direct_absorption_percent": 19.3}, "ground_state": {"method": "r²SCAN+rVV10", "program": "dft", "energy_above_hull_meV_per_atom": 0, "magnetic_order": "none"}, "notes_on_the_results": {"notes": ["Every transition is moved up by 0.30 eV, which makes the least direct gap 2.01 eV, as in HSE06. The band gap in HSE06 is 1.79 eV, and without phonons nothing is absorbed between the two.", "The transition across r²SCAN+rVV10's least direct gap, at the zone-boundary point k = (1, 0, 0), is allowed: its Kane energy 2|p|²/m is 6.72 eV, as a mean over polarisations (10 across c and 0.00 along c). That is summed over the 2 transitions within about 0.03 eV of the lowest.", "Some polarisation reaches 1 per μm at 2.01 eV, and at 2.29 eV all of them do, a spread of 0.28 eV. By axis, it is first reached at 2.01 eV across c and 2.29 eV along c.", "Up to 9 eV, the mean ε₂, smoothed, has peaks of 24 at 2.7 eV and 9.8 at 4.8 eV.", "Light of 589 nm lies above the direct gap, so the index there is the real part of a complex one, which we haven't tested and which can change fast with the wavelength. The mean index rises by 0.5454 from 656 to 486 nm, for an Abbe number of 7.0, which doesn't count, since the crystal absorbs at or near those wavelengths.", "The mean indices, the absorption, its onsets and the efficiency are from n and k averaged over the three principal polarisations, whose permittivities are the eigenvalues of the complex tensor. The electronic permittivity is the mean of those eigenvalues in the static limit, and so needn't be the mean index squared. At 589 nm the three polarisations have indices of 3.13, 5.63 and 5.63, and coefficients 4πk/λ of 0.25, 9.0 and 9.0 per μm. Where the polarisations differ much, a real film or powder can be far from their mean, depending on its grains' size and orientation.", "Sunlight (AM1.5G) offers 20.0 mA/cm² above the band gap of 1.79 eV, of which a film 500 nm thick on a mirror, with no reflection at its front, absorbs 14.2 by direct transitions. With only the radiative loss of a perfect absorber with that gap, a film's efficiency would be 19.3%.", "Spin–orbit coupling, which is left out, narrows the least direct gap by 0.15 eV, and may move the onsets by as much."]}, "run_times": {"this_property": ["HSE06 single point with band energies (7 atoms, 4×4×4 k-mesh, bands at 3 k-points): 21 s on 16 vCPUs (AMD EPYC).", "r²SCAN+rVV10 single point with independent-particle optics, 2 runs (7 atoms, 72 k-points): 14 s (1 k-point for the optics, 15 empty bands) and 80 s (40 empty bands) on 4 vCPUs (AMD EPYC).", "Together these used 12 vCPU-minutes."]}}